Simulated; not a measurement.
{"formula": "C2H6CsF2Ga", "space_group": "C2/c", "property": "orbital make-up of the electronic states", "method": {"name": "r²SCAN+rVV10, with Löwdin's projections of the states", "program": "our DFT code", "known_error": "In our tests on 61 crystals, our DFT code and VASP agreed within 0.05 eV on a centre and 1 point on a share nine times in ten, but another choice of orbitals often changes a share by 10 to 60% of itself, and typically moves a centre by 0.1 eV, or by 0.3 for an early metal's d and 0.7 for a metal's p."}, "notes": ["Our DFT code projects the states on free atoms' orbitals, made orthogonal by Löwdin's method, and our own script averages over energy, so counts and shares are approximate.", "A shell's centre is the mean energy of the middle 80% of its filled states, over all its element's atoms, and its marks are the means around their 10% and 90% points. Its count includes its share of the bonds, so a formally empty shell has one too.", "Energies are from the valence-band top, and states are counted down to −12 eV, or −17 for Cs 5p and Ga 4s. A shell may have gaps between its marks, so its centre is a mean and needn't be a level. Weight in a distant band can pull a mark far out, and the centre too.", "The shares of the highest filled and the lowest empty state are means over any states that are degenerate with them. Those within 0.3 eV can differ, since a flatter band nearby can outweigh that state.", "The empty d shell of Cs isn't projected on, so the other atoms' shares take in part of that weight.", "These states are calculated without spin–orbit coupling, which would split Cs 5p.", "The remaining notes are on the crystal's structure and ground state.", "The gap in r²SCAN+rVV10 is typically 20 to 30% too narrow, by our tests."], "caution": "Some of these results are doubtful; see the notes after them.", "structure": {"cell": {"a": 19.086, "b": 8.856, "c": 7.966, "beta": 112.22}, "sites": [["Cs", "8f", 0.1618, 0.146, 0.2589], ["Ga", "8f", 0.1211, 0.2839, 0.7271], ["C", "8f", 0.0273, 0.2918, 0.5111], ["C", "8f", 0.1786, 0.4395, 0.9008], ["H", "8f", 0.0207, 0.3071, 0.9476], ["H", "8f", 0.0203, 0.1829, 0.4417], ["H", "8f", 0.0261, 0.3815, 0.4161], ["H", "8f", 0.1424, 0.5059, 0.9515], ["H", "8f", 0.2072, 0.4829, 0.3411], ["H", "8f", 0.2221, 0.3848, 1.0168], ["F", "8f", 0.1091, 0.1266, 0.868], ["F", "8f", 0.1925, 0.1861, 0.6553]], "relaxed_in": "r²SCAN+rVV10", "starting_structure": "a calculated one from the Materials Project"}, "values": {"filled_shells": {"Cs 5p": {"electrons_per_atom": 6.0, "centre_eV": -6.17, "lower_mark_eV": -6.3, "upper_mark_eV": -4.9}, "Ga 4s": {"electrons_per_atom": 0.7, "centre_eV": -4.56, "lower_mark_eV": -9.9, "upper_mark_eV": -1.3}, "Ga 4p": {"electrons_per_atom": 1.0, "centre_eV": -3.32, "lower_mark_eV": -11.0, "upper_mark_eV": -0.1}, "C 2p": {"electrons_per_atom": 3.7, "centre_eV": -2.88, "lower_mark_eV": -4.4, "upper_mark_eV": -0.2}, "H 1s": {"electrons_per_atom": 0.8, "centre_eV": -5.34, "lower_mark_eV": -11.1, "upper_mark_eV": -2.7}, "F 2p": {"electrons_per_atom": 5.7, "centre_eV": -2.63, "lower_mark_eV": -4.7, "upper_mark_eV": -1.7}}, "shares_within_0.3_eV_of_the_valence_band_top_percent": {"C 2p": 65, "Ga 4p": 12, "F 2p": 12, "H 1s": 5, "the rest": 6}, "shares_within_0.3_eV_of_the_conduction_band_bottom_percent": {"H 1s": 12, "Ga 4p": 4, "Ga 4s": 3, "C 2p": 1, "F 2p": 1, "the rest": 79}, "shares_of_the_highest_filled_state_percent": {"C 2p": 64, "F 2p": 13, "Ga 4p": 13, "H 1s": 5, "the rest": 6}, "shares_of_the_lowest_empty_state_percent": {"H 1s": 11, "Ga 4s": 3, "Ga 4p": 2, "C 2p": 1, "the rest": 83}}, "ground_state": {"method": "r²SCAN+rVV10", "program": "our DFT code", "energy_above_hull_meV_per_atom": 54, "magnetic_order": "none"}, "notes_on_the_results": {"notes": ["What a shell has below the lowest energy that is counted, as in the 2s bands of N, O and F, is left out, so its count can be short. That limit may run through a band here, so the marks and centres of Ga 4p and H 1s may depend on it.", "The highest energy at which Cs 5p holds most of the states is −5.90 eV, and the next band begins 0.75 eV above that.", "The rest of the states lies in shells that aren't named, such as most elements' outer s, or in no orbital, as between the atoms. At the conduction-band bottom it is so large that the named shells are a poor description. Most metals' empty p shells aren't projected on, so their neighbours' counts and shares take in part of that weight."]}, "run_times": {"this_property": ["Our DFT code, r²SCAN+rVV10 single point with density of states (48 atoms, 4×4×4 k-mesh, 392-point k-mesh for the density of states): 2.0 min on 16 vCPUs (AMD EPYC)."]}}